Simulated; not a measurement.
{"formula": "SmYNBr3", "space_group": "C2/m", "property": "band gap", "method": {"name": "HSE06, without phonons or spin–orbit coupling", "program": "our DFT code", "known_error": "In our tests on six semiconductors with 4f electrons in the core, HSE06's gap was narrower than the measured one, mostly an edge of absorption, by 0.35 eV on average and by up to 0.6."}, "notes": ["Real 4f levels can lie within the gap, and absorb light below it.", "Coordinates of k are in the reciprocal axes of the conventional cell.", "The remaining notes are on the crystal's structure and ground state.", "Sm is calculated as trivalent, with its 4f electrons held in the core, so their moment and levels are left out. Its PAW file is pslibrary's, regenerated with an added f projector that was set by agreement with VASP.", "Sm's empty 4f level may really lie below the conduction band, and narrow the gap."], "structure": {"cell": {"a": 16.862, "b": 3.911, "c": 11.082, "beta": 120.78}, "sites": [["Sm", "4i", 0.1348, 0, 0.2871], ["Y", "4i", 0.4191, 0, 0.0442], ["N", "4i", 0.4276, 0, 0.8488], ["Br", "4i", 0.0513, 0, 0.7439], ["Br", "4i", 0.2241, 0, 0.1146], ["Br", "4i", 0.3396, 0, 0.4843]], "relaxed_in": "r²SCAN+rVV10", "starting_structure": "a calculated one from the Open Quantum Materials Database"}, "values": {"band_gap_eV": 2.78, "gap_type": "indirect", "valence_top_at": "zone-boundary point k = (0.5, 0.5, 0)", "conduction_bottom_at": "zone-boundary point k = (1, 0, 0)", "least_direct_gap_eV": 3.33, "least_direct_gap_at": "Γ"}, "ground_state": {"method": "r²SCAN+rVV10", "program": "our DFT code", "energy_above_hull_meV_per_atom": 3, "band_gap_eV": 2.08, "magnetic_order_without_4f_moments": "none"}, "run_times": {"this_property": ["Our DFT code, HSE06 single point with band energies (12 atoms, 36 k-points, bands at 4 k-points): 3.2 min on 16 vCPUs (Intel Xeon)."]}}